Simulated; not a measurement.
{"formula": "BaTiO3", "space_group": "P6_3/mmc", "property": "point defect", "of": {"defect": "Nb on Ti's site", "site": ["Ti", "2a", 0, 0, 0]}, "method": {"name": "r²SCAN supercell at one k-point, searched from several starting structures in PBEsol, relaxed in VASP, given its energies by single points in our DFT code, corrected for its size, and set against HSE06's band edges", "program": "VASP 6.6.1 for the supercells' structures, with our DFT code for their energies, our DFT code for the band edges and the permittivity, and pydefect 0.10.1 for the correction", "known_error": "Twenty donors' levels were 0.15 eV from measured ones on average, but the seven deeper than 0.1 eV were 0.4 off and the worst 1.4; formation energies were 0.5 eV off for Schottky and Frenkel pairs, nearly all in halides, and a like calculation of neutral oxygen vacancies was 0.8 eV off. All those tests but the oxygen vacancies' had VASP's energies for the supercells, and not our DFT code's. The cells weren't relaxed again in our DFT code, which would usually change the energies only slightly."}, "notes": ["Only the nearest neighbours are listed, so longer bonds may be left out. In such a compound of Ti, HSE06's gap may be too wide as well as too narrow, and the levels' depths err with it. The edges' error also passes into the formation energies of charged states, and of those with a shallow or localised carrier.", "The remaining notes are on the crystal's structure and ground state.", "The crystal lies 8 meV per atom above another structure of this formula, a measured one (COD 9016624) in space group R3m.", "A real form can lie above another if it is made at high pressure or temperature. DFT can also misrank two forms, as r²SCAN puts rutile above anatase, and hcp Co above bcc.", "The gap in r²SCAN is typically 20 to 30% too narrow, by our tests."], "caution": "Some of these results are doubtful; see the notes after them.", "values": {"host_band_gap_eV": 3.32, "stable_charges": [1, 0], "further_charges_may_be_stable": true, "transition_levels": [{"charges": "+1/0", "above_valence_band_eV": null, "below_conduction_band_eV": null}], "formation_energy_with_fermi_level_at_valence_band_top_eV": {"+1": -2.98, "0": null}, "formation_energy_with_fermi_level_in_mid_gap_eV": -1.32, "growth_for_these_energies": {"favours_the_defect": "most", "chemical_potentials_from_elements_at_0_K_eV": {"Nb": -2.44, "Ti": -3.54}, "in_equilibrium_with": ["solid Ba₃Ti₂NbO₉ from Alexandria"]}, "unpaired_electrons": {"+1": 0, "0": 1}}, "structure": {"cell": {"a": 5.727, "c": 13.954}, "sites": [["Ba", "2b", 0, 0, 0.25], ["Ba", "4f", "1/3", "2/3", 0.097], ["Ti", "2a", 0, 0, 0], ["Ti", "4f", "1/3", "2/3", 0.6537], ["O", "6h", 0.5179, 0.0358, 0.25], ["O", "12k", 0.1652, 0.3304, 0.5806]], "relaxed_in": "r²SCAN", "starting_structure": "a measured one from the Crystallography Open Database"}, "ground_state": {"method": "r²SCAN", "program": "our DFT code", "energy_above_hull_meV_per_atom": 8, "magnetic_order": "none"}, "notes_on_the_results": {"notes": ["The perfect crystal gains by a distortion that a defect or a carrier set off in another calculation, so it is probably unstable at 0 K, and these numbers are for the undistorted form.", "Charges from +1 to −1 were calculated, in a supercell of 90 atoms whose images lie 9.9 Å apart. There, at one mean-value k-point, away from Γ, VASP relaxed ten defect structures with PBEsol, and then, with r²SCAN, the best at each charge that the defect held. A relaxation stops, often at its first step in the second functional, once it is predicted to gain under 4 meV more in the first or 8 meV in the second, and that gain is counted. One that runs out of steps may have up to 50 meV left. The size correction (after Kumagai and Oba) uses a static permittivity taken as 121 to over 200 by axis. In our DFT code's perturbation theory with r²SCAN a polar vibration is imaginary, at 123i cm⁻¹, so the crystal has no static permittivity of its own, and that vibration is taken as real and very soft. Of two sites it is on the one that is lowest at a charge of +1, by 0.11 eV in PBEsol. Its other charges were started only there, and on another site its levels may differ.", "Aligned by the mean electrostatic potential, HSE06's valence-band top lies 0.72 eV below r²SCAN's, and its conduction-band bottom 0.40 eV above r²SCAN's, whose gap is 2.19 eV with the supercell's settings. Unless it is said below, a deep level stays put while those edges move, so its depth changes by that edge's shift.", "The formation energies and levels are from single points in our DFT code with r²SCAN, at the same k-point, on the structures that VASP relaxed: the perfect cell's and the defect's at a charge of +1, and also as the trapped electron distorts it. The elements' energies are our DFT code's too, as the chemical potentials are. The structures, the spins and the orbitals that decide which states count are VASP's. So are r²SCAN's own gap and band edges above.", "It isn't known whether the defect can turn negative.", "At a charge of +1, it has 6 O at 2.01 Å, where Ti had 6 O at 1.99 Å. At a charge of 0 the defect has the localised electron. 25% of its orbital is on one Ti, with 25% on another Ti nearby. The first Ti's 6 bonds to O, of 1.94 to 2.00 Å, change by between −0.02 and +0.06 Å.", "Where Nb has a partly filled d or f shell, its levels are less sure, since r²SCAN misplaces such a shell. At a charge of −1 the extra electrons spread widely from each of the search's usual starting structures that settled in PBEsol, whose conduction band lies too low. So three distorted starting structures were relaxed again at a k-point where that band lies 0.19 eV higher. None gave a settled structure with those electrons localised in the gap. A DX centre isn't ruled out.", "These further numbers aren't settled. The distortion that traps the electron costs 0.49 eV, so that its light would peak at 2.80 eV.", "At a charge of 0 the electron is loosely trapped. In our tests such ones came out up to 1.1 eV deeper than in HSE06, so that charge's energy and levels aren't settled.", "These numbers aren't settled, and are only for information. With the Fermi level at the valence-band top, the formation energy came out at 0.31 eV at a charge of 0. A localised carrier's energy is from an orbital of the distorted cell without it, and moves with its band edge from r²SCAN to HSE06. Counted from the valence-band top, the runs put the level (+1/0) at 3.29 eV.", "O₂ is taken as no richer than at 1000 K and 1 bar, and all else is at 0 K. With the Fermi level less than 2.98 eV above the valence-band top its energy is below zero, so it would form until it had pushed the Fermi level back."]}, "run_times": {"this_property": ["Our DFT code, r²SCAN single point (30 atoms, 32 k-points): 21 s on 4 vCPUs (Intel Xeon Platinum 8488C).", "Our DFT code, HSE06 single point (30 atoms, 32 k-points): 66 s on 16 vCPUs (AMD EPYC).", "Our DFT code, r²SCAN single point with band energies (30 atoms, 75 k-points, bands at 4 k-points): 23 s on 4 vCPUs (Intel Xeon 6975P-C).", "Our DFT code, r²SCAN DFPT Γ-point phonons, permittivity and Born charges with their ground state (30 atoms, 50 k-points, further k-points of its own for the field's response): 1.8 min on 16 vCPUs (AMD EPYC).", "pydefect, finite-size charge corrections, 14 runs: 2 to 4 s each on 4 vCPUs, summing to 34 s.", "Our DFT code, r²SCAN single point, 3 runs (90 atoms, 1 k-point): from 30 s to 1.7 min (both of those: charged cell) on 4 vCPUs (Intel Xeon), summing to 2.8 min.", "Our DFT code, r²SCAN single point with band energies (30 atoms, 75 k-points, bands at 13 k-points): 34 s on 4 vCPUs (Intel Xeon).", "Its runs, timed or not, include those on the perfect crystal, and any on an element, but not those behind its hull of competing phases."]}}